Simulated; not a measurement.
{"formula": "CuGa2O4", "space_group": "I4_1/amd", "property": "refractive index and optical absorption", "method": {"name": "r²SCAN by independent particles, moved to HSE06's gap, without excitons, local fields, phonons or spin–orbit coupling", "program": "dft", "known_error": "We have no test on magnets, and in our tests on 54 other crystals with direct gaps over 1.2 eV, it missed the refractive index measured below the gap by 3% on average."}, "notes": ["The onsets share the error of HSE06's gap. In our tests on nine magnetic oxides of copper, HSE06's gap was always wider than the measured one, by 1.4 eV on average.", "The remaining notes are on the crystal's structure and ground state.", "r²SCAN can choose the wrong magnetic order, or give one to a crystal that really has none."], "caution": "Some of these results are doubtful; see the notes after them.", "structure": {"origin_choice": 2, "cell": {"a": 6.041, "c": 7.828}, "sites": [["Cu", "4a", 0, 0.75, 0.125], ["Ga", "8d", 0, 0, 0.5], ["O", "16h", 0, 0.0337, 0.2488]], "relaxed_in": "r²SCAN", "starting_structure": "a calculated one from the Alexandria database"}, "values": {"refractive_index_at_long_wavelengths": 2.0, "electronic_permittivity": 4.01, "refractive_index_at_589_nm": 2.09, "refractive_index_at_589_nm_by_polarisation": {"across c": 2.1, "along c": 2.07}, "birefringence_at_long_wavelengths": 0.028, "birefringence_at_589_nm": 0.054, "abbe_number": 12, "onset_of_direct_absorption_at_1_per_μm_eV": 3.09, "onset_above_band_gap_eV": 0.01, "onset_of_direct_absorption_at_10_per_μm_eV": 3.18, "direct_absorption_at_589_nm_per_μm": 0, "efficiency_of_an_ideal_solar_cell_0.5_μm_thick_by_direct_absorption_percent": 3.6}, "ground_state": {"method": "r²SCAN", "program": "dft", "energy_above_hull_meV_per_atom": 73, "magnetic_order": "antiferromagnetic"}, "notes_on_the_results": {"notes": ["Every transition is moved up by 2.53 eV, which makes the least direct gap 3.08 eV, as in HSE06. That is also its band gap.", "The transition across r²SCAN's least direct gap is weak: its Kane energy 2|p|²/m is 0.02 eV, as a mean over polarisations (0.04 across c and 0.00 along c). Several states lie at each end, and the Kane energy is summed over those at one end. No transition at that point up to 3.0 eV higher has a mean Kane energy of 1 eV.", "Some polarisation reaches 1 per μm at 3.08 eV, and at 3.26 eV all of them do, a spread of 0.18 eV. By axis, it is first reached at 3.08 eV across c and 3.17 eV along c.", "Up to 10 eV, the mean ε₂, smoothed by 0.1 eV, has peaks of 3.0 at 3.5 eV, 1.8 at 5.6 eV and 1.7 at 6.5 eV.", "Sunlight (AM1.5G) offers 1.5 mA/cm² above the band gap of 3.08 eV, of which a film 500 nm thick on a mirror, with no reflection at its front, absorbs 1.4. With only the radiative loss of a perfect absorber with that gap, a film's efficiency would be 3.6%. That is as uncertain as the absorption near the edge.", "The shift exceeds the gap that it corrects, so the strength of the absorption near the edge is uncertain. Where that absorption is strong, the index is uncertain too, even at long wavelengths. In a magnet one shift for all transitions is crude, and those within an ion's own shell, which colour many such crystals, are missing.", "The order of its spins splits polarisations that the given structure makes alike, so the spread of the onsets is unsure, and the birefringence may owe something to that order.", "The remaining notes are on the crystal's structure and ground state.", "The crystal's relaxation began in space group Fd-3m with 14 atoms in the primitive cell, and didn't keep that symmetry.", "Another structure of this formula, one from the Materials Project in space group Imma, lies 38 meV per atom below the crystal.", "Without a U, the gap in r²SCAN of a compound with moments on an open d shell can be several times too narrow."]}, "run_times": {"this_property": ["HSE06 single point with band energies (56 atoms, 12 k-points, bands at 9 k-points, spin-polarised): 72 s on 32 vCPUs (AMD EPYC).", "r²SCAN single point with independent-particle optics (56 atoms, 128 k-points, 413 bands, k·p interpolation between the k-points, spin-polarised): 3.8 min on 16 vCPUs (AMD EPYC).", "r²SCAN single point with independent-particle optics (56 atoms, 128 k-points, 1 k-point for the optics, 68 empty bands, spin-polarised): 2.4 min on 16 vCPUs (AMD EPYC).", "Together these used 2.3 vCPU-hours."]}}